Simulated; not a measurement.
{"formula": "TlSbO3", "space_group": "P6_322", "property": "effective masses", "method": {"name": "r²SCAN+rVV10 without spin–orbit coupling or phonons, as the bare bands' conductivity masses, averaged over each edge's carriers at 300 K", "program": "The DFT code and BoltzTraP2 26.3.1", "known_error": "In our tests against HSE06 with spin–orbit coupling, r²SCAN's mean masses were 8% off for the electrons of 12 semiconductors and 13% off for the holes of nine, which were mostly too light."}, "notes": ["A carrier's mass is the harmonic mean over directions.", "The distance to the next band is the least at one k-point, among the states within 0.1 eV of the edge.", "Spin–orbit coupling on its heavy atoms can change the masses markedly.", "Coordinates of k are in the reciprocal axes of the conventional cell.", "The remaining notes are on the crystal's structure and ground state.", "The gap in r²SCAN+rVV10 is typically 20 to 30% too narrow, by our tests."], "caution": "The crystal's structure or ground state is in some doubt; see the notes after the results.", "structure": {"cell": {"a": 5.323, "c": 14.025}, "sites": [["Tl", "4f", "1/3", "2/3", -0.0625], ["Sb", "2b", 0, 0, 0.25], ["Sb", "2c", "1/3", "2/3", 0.25], ["O", "12i", 0.0478, 0.3333, 0.171]], "relaxed_in": "r²SCAN+rVV10", "starting_structure": "a calculated one from the Materials Project"}, "values": {"electron_mass_mₑ": 1.7, "electron_masses_by_direction_mₑ": {"in the ab plane": 2.6, "along c": 0.96}, "electron_density_of_states_mass_mₑ": 3.8, "effective_density_of_conduction_states_at_300_K_per_cm3": 1.9e+20, "conduction_bottom_at": "near k = (0.12, 0, 0)", "distance_to_the_next_conduction_band_eV": 0.05, "hole_mass_mₑ": 0.83, "hole_masses_by_direction_mₑ": {"in the ab plane": 0.96, "along c": 0.66}, "hole_density_of_states_mass_mₑ": 0.82, "effective_density_of_valence_states_at_300_K_per_cm3": 1.9e+19, "valence_top_at": "Γ", "distance_to_the_next_valence_band_eV": 0.57}, "ground_state": {"method": "r²SCAN+rVV10", "program": "dft", "energy_above_hull_meV_per_atom": 0, "magnetic_order": "none"}, "notes_on_the_results": {"notes": ["The remaining notes are on the crystal's structure and ground state.", "The crystal's relaxation moved far from the starting structure."]}, "run_times": {"this_property": ["r²SCAN+rVV10 single point with band energies, 6 runs (20 atoms, 50 k-points): from 12 s (bands at 20 k-points) to 41 s (bands at 320 k-points) on 16 vCPUs (AMD EPYC), summing to 2.6 min.", "r²SCAN+rVV10 single point with band energies (20 atoms, 50 k-points, bands at 1 k-point): 8 s on 4 vCPUs (Intel Xeon).", "BoltzTraP2, band interpolation and Boltzmann transport (20 atoms, 4 bands, 432 irreducible k-points): 11 s on 4 vCPUs (AMD EPYC).", "Together these used 43 vCPU-minutes."]}}